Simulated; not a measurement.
{"formula": "LaAlO3", "space_group": "R-3c", "property": "a dopant's or impurity's charge states, levels and formation energy", "of": {"defect": "Mo on Al's site"}, "series": ["Guests on Al's site in LaAlO3 (R-3c)", "Mo on Al's site in different crystals"], "results": {"r²SCAN": {"method": {"name": "r²SCAN supercell at one k-point, searched from several starting structures in PBEsol, corrected for its size, and set against HSE06's band edges, with the energies of the states that are stable or nearly so from a larger supercell of 200 atoms", "program": "VASP 6.6.1 for the supercells and the alignment of the band edges, and our DFT code for the host's permittivities, gap in HSE06 and competing phases, with our own scripts for the search, the relaxations and the size correction", "known_error": "As it's run here, against 33 measured levels of 4d and 5d metals on a site (21 in Si or Ge), this method was 0.18 eV off on average, or 14% of the gap (35% at worst), and mostly too high, where guessing mid-gap is 26% off. Any that it didn't find in the gap (5) count as at its edge. That passed our mark. The tests of the method as it's run here weren't blind: the calculation, and our rules for which values count, were refined after results on those cases had been seen, though nothing was fitted to them. Formation energies were checked only for 8 interstitial 3d metals in Si, and were 0.43 eV (16%) from measured ones on average, and mostly too low.", "formation_energies": "They are VASP's, all lowered by 0.13 eV, which is our DFT code's difference from it on single points at a charge of +2, each with its own elements. That is because VASP's PAW files here are lighter."}, "values": {"host_band_gap_in_HSE06_eV": 5.32, "stable_charges": [3, 2, 1, 0, -1], "transition_levels": [{"charges": "+3/+2", "above_valence_band_eV": 2.35, "below_conduction_band_eV": 2.97}, {"charges": "+2/+1", "above_valence_band_eV": 2.85, "below_conduction_band_eV": 2.47}, {"charges": "+1/0", "above_valence_band_eV": 3.39, "below_conduction_band_eV": 1.93}, {"charges": "0/-1", "above_valence_band_eV": 5.18, "below_conduction_band_eV": 0.14}], "formation_energy_with_fermi_level_at_valence_band_top_eV": {"+3": -7.21, "+2": -4.86, "+1": -2.01, "0": 1.38, "-1": 6.56, "-2": 11.96, "-3": 17.64}, "formation_energy_with_fermi_level_in_mid_gap_eV": 0.46, "growth_for_these_energies": {"favours_the_defect": "most", "chemical_potentials_from_elements_at_0_K_eV": {"Mo": 0.0, "Al": -3.65}, "in_equilibrium_with": ["elemental Mo", "solid LaMo₅O₈ from the Materials Project", "solid La₅Mo₂O₁₂ (structure by analogy)"]}, "unpaired_electrons": {"+3": 0, "+2": 1, "+1": 2, "0": 3, "-1": 2}}, "bader_charges": {"method": "Bader's partition of r²SCAN's density in our DFT code, on VASP's structures and spins, in units of e. They are usually much smaller than formal charges.", "by_the_cell's_charge": {"+3": {"guest": 2.87, "atom_that_it_replaces": 2.6, "nearest_neighbours": [{"element": "O", "count": 6, "mean_charge": -1.31, "in_the_perfect_crystal": -1.58}]}, "+2": {"guest": 2.59, "atom_that_it_replaces": 2.6, "nearest_neighbours": [{"element": "O", "count": 6, "mean_charge": -1.37, "in_the_perfect_crystal": -1.58}]}, "+1": {"guest": 2.27, "atom_that_it_replaces": 2.6, "nearest_neighbours": [{"element": "O", "count": 6, "mean_charge": -1.42, "in_the_perfect_crystal": -1.58}]}, "0": {"guest": 1.92, "atom_that_it_replaces": 2.6, "nearest_neighbours": [{"element": "O", "count": 6, "mean_charge": -1.46, "in_the_perfect_crystal": -1.58}]}, "−1": {"guest": 1.57, "atom_that_it_replaces": 2.6, "nearest_neighbours": [{"element": "O", "count": 6, "mean_charge": -1.47, "in_the_perfect_crystal": -1.58}]}}}, "second_code": {"method": "Our DFT code repeated the stable states in r²SCAN as single points on VASP's structures and spins, with its own PAW files and its own energies of the elements. It then searched each for a lower electronic state, with the spin free and the atoms held. The structures, the band edges, any change in a larger supercell and any hydrogen-like estimate are taken from the first calculation, so those aren't checked.", "levels_above_valence_band": {"(+3/+2)": {"VASP_eV": 2.35, "dft_eV": 2.36, "difference_as_percent_of_the_gap": 0.2}, "(+2/+1)": {"VASP_eV": 2.85, "dft_eV": 2.84, "difference_as_percent_of_the_gap": -0.1}, "(+1/0)": {"VASP_eV": 3.39, "dft_eV": 3.38, "difference_as_percent_of_the_gap": -0.2}, "(0/−1)": {"VASP_eV": 5.18, "dft_eV": 5.16, "difference_as_percent_of_the_gap": -0.3}}, "formation_energy_from_the_elements_in_mid_gap": {"VASP_eV": 4.24, "dft_eV": 4.11, "difference_as_percent": -3.1}, "search_by_charge": {"+3": "It found no state more than 0.05 eV lower.", "+2": "It found no state more than 0.05 eV lower.", "+1": "It found no state more than 0.05 eV lower.", "0": "It found no state more than 0.05 eV lower.", "−1": "It found no state more than 0.05 eV lower."}}, "g0w0": {"method": "Our DFT code ran G₀W₀ from r²SCAN, without spin–orbit coupling, on the host's own cell, with a k-mesh of 3×3×3, and on the defect's closed shells, with the supercell's 80 sites and one k-point. A closed shell's quasiparticle gives the level with the atoms held, and our own code corrects that for the cell's size, taking its charge as a point. VASP's energy of the relaxation that follows is added where an electron leaves, and subtracted where one arrives. A level that takes several electrons at once is the mean of its steps. These levels weren't converged in the cell's size or checked against measurements, and a d or f level can depend strongly on the functional from which G₀W₀ starts.", "host's_gap_eV": 5.89, "levels": {"(+3/+2)": {"r²SCAN's_level_as_percent_of_HSE06's_gap": 44, "G₀W₀'s_level_above_its_valence_band_eV": 2.3, "as_percent_of_its_gap": 39, "steps": [{"from_charge": 3, "to_charge": 2, "G₀W₀'s_level_with_the_atoms_held_eV": 3.23, "r²SCAN's_relaxation_energy_eV": 0.88, "change_in_a_larger_supercell_eV": -0.05}]}}}}, "HSE06": {"method": {"name": "HSE06 supercell at one k-point, with the atoms relaxed from where r²SCAN left them after a search in PBEsol, and corrected for its size, with r²SCAN's changes of energy in a larger supercell of 200 atoms", "program": "Our DFT code, after the semilocal runs in VASP 6.6.1, with our own scripts for the search, the relaxations and the size correction", "known_error": "As it's run here, against 33 measured levels of 4d and 5d metals on a site (21 in Si or Ge), this method was 0.12 eV off on average, or 10% of the gap (32% at worst), and mostly too high, where guessing mid-gap is 26% off. Any that it didn't find in the gap (6) count as at its edge. That passed our mark. The tests of the method as it's run here weren't blind: the calculation, and our rules for which values count, were refined after results on those cases had been seen, though nothing was fitted to them."}, "values": {"host_band_gap_eV": 5.48, "stable_charges": [3, 2, 1, 0, -1], "transition_levels": [{"charges": "+3/+2", "above_valence_band_eV": 2.02, "below_conduction_band_eV": 3.45}, {"charges": "+2/+1", "above_valence_band_eV": 2.67, "below_conduction_band_eV": 2.81}, {"charges": "+1/0", "above_valence_band_eV": 3.31, "below_conduction_band_eV": 2.17}, {"charges": "0/-1", "above_valence_band_eV": 5.24, "below_conduction_band_eV": 0.24}], "capture_of_a_carrier": {"charge_before": 2, "captures": "electron", "zero_phonon_line_eV": 2.81, "relaxation_energy_eV": 1.0, "mean_phonon_energy_meV": 90, "huang_rhys_factor": 11.1, "classical_barrier_to_nonradiative_capture_eV": 0.81, "emission_peak_if_radiative_eV": 1.8, "emission_width_at_300_K_eV": 0.73}}}, "DD-RSH-CAM": {"method": {"name": "DD-RSH-CAM supercell at one k-point, with the atoms relaxed from where r²SCAN left them after a search in PBEsol, and corrected for its size, with r²SCAN's changes of energy in a larger supercell of 200 atoms", "program": "Our DFT code, after the semilocal runs in VASP 6.6.1, with our own scripts for the search, the relaxations and the size correction", "known_error": "As it's run here, against 31 measured levels of 4d and 5d metals on a site (21 in Si or Ge), this method was 0.17 eV off on average, or 13% of the gap (32% at worst), and mostly too high, where guessing mid-gap is 25% off. Any that it didn't find in the gap (6) count as at its edge. That passed our mark. It gave no value for 2 more. The tests of the method as it's run here weren't blind: the calculation, and our rules for which values count, were refined after results on those cases had been seen, though nothing was fitted to them."}, "values": {"host_band_gap_eV": 6.42, "stable_charges": [3, 2, 1, 0, -1], "transition_levels": [{"charges": "+3/+2", "above_valence_band_eV": 2.52, "below_conduction_band_eV": 3.9}, {"charges": "+2/+1", "above_valence_band_eV": 3.16, "below_conduction_band_eV": 3.26}, {"charges": "+1/0", "above_valence_band_eV": 3.83, "below_conduction_band_eV": 2.59}, {"charges": "0/-1", "above_valence_band_eV": 6.13, "below_conduction_band_eV": 0.29}], "capture_of_a_carrier": {"charge_before": 2, "captures": "electron", "zero_phonon_line_eV": 3.26, "relaxation_energy_eV": 1.06, "mean_phonon_energy_meV": 93, "huang_rhys_factor": 11.4, "classical_barrier_to_nonradiative_capture_eV": 1.13, "emission_peak_if_radiative_eV": 2.2, "emission_width_at_300_K_eV": 0.76}}}}, "formation_energy_from_the_elements_in_mid_gap": {"about": "The guest comes from its element at 0 K, and any atom that it replaces returns to its own, so no compound limits their chemical potentials. The Fermi level is in the middle of HSE06's gap, and each method has its own lowest charge there. The elements have r²SCAN's structures and magnetic orders in each method, but for weak moments and moves worth under 0.05 eV, and any change that r²SCAN found in a larger supercell is added in each. Unless it's noted otherwise, the r²SCAN and rev-vdW-DF2 values are VASP's, shifted by our DFT code's difference from it on single points in r²SCAN. The HSE06 value comes from the same code and supercells as its levels, with no dispersion forces. The rev-vdW-DF2 value comes from single points in VASP on r²SCAN's structures and spins, at each charge within 0.5 eV of the lowest in r²SCAN. HSE06's and rev-vdW-DF2's formation energies haven't been checked against measurements. The charge in mid-gap is +2 in r²SCAN, +1 in HSE06, +2 in rev-vdW-DF2. HSE06's value rests on elemental Mo, and a hybrid is poorly suited to a metal with partly filled d bands.", "r²SCAN": {"program": "VASP, shifted towards our DFT code", "charge": 2, "energy_eV": 4.11}, "HSE06": {"program": "our DFT code", "charge": 1, "energy_eV": 4.12, "by_charge_with_fermi_level_at_valence_band_top_eV": {"+3": -3.32, "+2": -1.3, "+1": 1.38, "0": 4.69, "−1": 9.93}}, "rev-vdW-DF2": {"program": "VASP, shifted towards our DFT code", "charge": 2, "energy_eV": 4.23}, "agreement": {"on_the_sign": "they agree", "spread_eV": 0.12, "spread_as_percent_of_the_mean_size": 3}}, "explaining_quantities": {"about": "These are for the first supercell, and the charges that came out stable, except those whose energy is only an estimate. Each functional relaxes from the last one's structure, and stops once it's predicted to gain under 8 meV more (16 in r²SCAN, after its first step), so distances may be a few hundredths of an Å off its own minimum, or still the last one's. One k-point can split bonds that should be equal, by as much as 6% for a soft centre in a narrow gap, and so a splitting of that size doesn't show a real distortion. A guest's move off its site may be false too. Orbitals are Kohn–Sham ones at the supercell's one k-point, which misses the band edges, and count from that functional's own valence-band top with no correction for the cell's charge, so they aren't transition levels. The nearest atoms needn't all be bonded.", "host_band_edges_on_r²SCAN's_structure_with_the_mean_potentials_aligned": {"r²SCAN": {"valence_band_top_eV": 0.0, "conduction_band_bottom_eV": 4.39}, "HSE06": {"valence_band_top_eV": -0.78, "conduction_band_bottom_eV": 4.54}}, "host_static_permittivity_in_r²SCAN_principal_values": [26.1, 26.1, 29.2], "r²SCAN": {"moments_and_shares": "within VASP's atomic spheres", "nearest_atoms_of_the_replaced_atom_Å": {"O": [1.9, 1.9, 1.9, 1.9, 1.9, 1.9]}, "by_charge": {"+3": {"nearest_atoms_Å": {"O": [1.9, 1.9, 1.9, 1.9, 1.9, 1.9]}, "guest_off_its_site_Å": 0.0, "largest_move_of_a_host_atom_Å": 0.15, "the_cell's_moment_μB": 0, "highest_filled_orbital": {"eV": -0.11, "percent_on_the_guest": 0}, "lowest_empty_orbital": {"eV": 2.1, "percent_on_the_guest": 70}}, "+2": {"nearest_atoms_Å": {"O": [1.9, 1.9, 1.97, 1.97, 1.97, 1.97]}, "guest_off_its_site_Å": 0.0, "largest_move_of_a_host_atom_Å": 0.12, "the_cell's_moment_μB": 1, "moment_on_the_guest_μB": 0.78, "highest_filled_orbital": {"eV": 1.78, "percent_on_the_guest": 68}, "lowest_empty_orbital": {"eV": 2.38, "percent_on_the_guest": 71}}, "+1": {"nearest_atoms_Å": {"O": [1.97, 1.98, 1.97, 1.98, 2.03, 2.03]}, "guest_off_its_site_Å": 0.0, "largest_move_of_a_host_atom_Å": 0.16, "the_cell's_moment_μB": 2, "moment_on_the_guest_μB": 1.55, "highest_filled_orbital": {"eV": 2.13, "percent_on_the_guest": 70}, "lowest_empty_orbital": {"eV": 2.74, "percent_on_the_guest": 72}}, "0": {"nearest_atoms_Å": {"O": [2.03, 2.03, 2.03, 2.03, 2.04, 2.04]}, "guest_off_its_site_Å": 0.0, "largest_move_of_a_host_atom_Å": 0.18, "the_cell's_moment_μB": 3, "moment_on_the_guest_μB": 2.29, "highest_filled_orbital": {"eV": 2.66, "percent_on_the_guest": 72}, "lowest_empty_orbital": {"eV": 4.69, "percent_on_the_guest": 44}}, "-1": {"nearest_atoms_Å": {"O": [2.07, 2.07, 2.08, 2.08, 2.08, 2.08]}, "guest_off_its_site_Å": 0.0, "largest_move_of_a_host_atom_Å": 0.23, "the_cell's_moment_μB": 2, "moment_on_the_guest_μB": 1.6, "highest_filled_orbital": {"eV": 3.96, "percent_on_the_guest": 63}, "lowest_empty_orbital": {"eV": 4.8, "percent_on_the_guest": 29}}}}, "HSE06": {"moments_and_shares": "Hirshfeld's and Voronoi's, in our DFT code", "nearest_atoms_of_the_replaced_atom_Å": {"O": [1.9, 1.9, 1.91, 1.91, 1.91, 1.91]}, "by_charge": {"+3": {"nearest_atoms_Å": {"O": [1.89, 1.89, 1.89, 1.89, 1.89, 1.89]}, "guest_off_its_site_Å": 0.0, "largest_move_of_a_host_atom_Å": 0.15, "the_cell's_moment_μB": 0, "highest_filled_orbital": {"eV": -0.11, "percent_on_the_guest": 0}, "lowest_empty_orbital": {"eV": 3.2, "percent_on_the_guest": 56}}, "+2": {"nearest_atoms_Å": {"O": [1.88, 1.88, 1.96, 1.96, 1.96, 1.96]}, "guest_off_its_site_Å": 0.0, "largest_move_of_a_host_atom_Å": 0.12, "the_cell's_moment_μB": 1, "moment_on_the_guest_μB": 0.72, "highest_filled_orbital": {"eV": 1.67, "percent_on_the_guest": 53}, "lowest_empty_orbital": {"eV": 3.69, "percent_on_the_guest": 57}}, "+1": {"nearest_atoms_Å": {"O": [1.96, 1.96, 1.96, 1.96, 2.02, 2.02]}, "guest_off_its_site_Å": 0.0, "largest_move_of_a_host_atom_Å": 0.15, "the_cell's_moment_μB": 2, "moment_on_the_guest_μB": 1.45, "highest_filled_orbital": {"eV": 2.14, "percent_on_the_guest": 56}, "lowest_empty_orbital": {"eV": 4.13, "percent_on_the_guest": 58}}, "0": {"nearest_atoms_Å": {"O": [2.03, 2.03, 2.03, 2.03, 2.04, 2.04]}, "guest_off_its_site_Å": 0.0, "largest_move_of_a_host_atom_Å": 0.17, "the_cell's_moment_μB": 3, "moment_on_the_guest_μB": 2.15, "highest_filled_orbital": {"eV": 2.7, "percent_on_the_guest": 59}, "lowest_empty_orbital": {"eV": 5.96, "percent_on_the_guest": 16}}, "-1": {"nearest_atoms_Å": {"O": [2.07, 2.07, 2.07, 2.07, 2.08, 2.08]}, "guest_off_its_site_Å": 0.0, "largest_move_of_a_host_atom_Å": 0.23, "the_cell's_moment_μB": 2, "moment_on_the_guest_μB": 1.47, "highest_filled_orbital": {"eV": 4.31, "percent_on_the_guest": 54}, "lowest_empty_orbital": {"eV": 6.01, "percent_on_the_guest": 0}}}}, "DD-RSH-CAM": {"moments_and_shares": "Hirshfeld's and Voronoi's, in our DFT code", "nearest_atoms_of_the_replaced_atom_Å": {"O": [1.9, 1.9, 1.9, 1.9, 1.91, 1.91]}, "by_charge": {"+3": {"nearest_atoms_Å": {"O": [1.87, 1.87, 1.87, 1.88, 1.88, 1.88]}, "guest_off_its_site_Å": 0.0, "largest_move_of_a_host_atom_Å": 0.14, "the_cell's_moment_μB": 0, "highest_filled_orbital": {"eV": -0.11, "percent_on_the_guest": 0}, "lowest_empty_orbital": {"eV": 4.36, "percent_on_the_guest": 56}}, "+2": {"nearest_atoms_Å": {"O": [1.87, 1.87, 1.95, 1.95, 1.95, 1.95]}, "guest_off_its_site_Å": 0.0, "largest_move_of_a_host_atom_Å": 0.12, "the_cell's_moment_μB": 1, "moment_on_the_guest_μB": 0.74, "highest_filled_orbital": {"eV": 1.49, "percent_on_the_guest": 52}, "lowest_empty_orbital": {"eV": 4.8, "percent_on_the_guest": 57}}, "+1": {"nearest_atoms_Å": {"O": [1.96, 1.96, 1.96, 1.96, 2.02, 2.02]}, "guest_off_its_site_Å": 0.0, "largest_move_of_a_host_atom_Å": 0.15, "the_cell's_moment_μB": 2, "moment_on_the_guest_μB": 1.49, "highest_filled_orbital": {"eV": 1.99, "percent_on_the_guest": 56}, "lowest_empty_orbital": {"eV": 5.26, "percent_on_the_guest": 59}}, "0": {"nearest_atoms_Å": {"O": [2.04, 2.04, 2.04, 2.04, 2.04, 2.04]}, "guest_off_its_site_Å": 0.0, "largest_move_of_a_host_atom_Å": 0.18, "the_cell's_moment_μB": 3, "moment_on_the_guest_μB": 2.22, "highest_filled_orbital": {"eV": 2.61, "percent_on_the_guest": 60}, "lowest_empty_orbital": {"eV": 7.01, "percent_on_the_guest": 0}}, "-1": {"nearest_atoms_Å": {"O": [2.08, 2.08, 2.08, 2.08, 2.09, 2.09]}, "guest_off_its_site_Å": 0.0, "largest_move_of_a_host_atom_Å": 0.24, "the_cell's_moment_μB": 2, "moment_on_the_guest_μB": 1.51, "highest_filled_orbital": {"eV": 4.63, "percent_on_the_guest": 56}, "lowest_empty_orbital": {"eV": 7.03, "percent_on_the_guest": 0}}}}}, "structure": {"host": {"relaxed_in": "r²SCAN", "relaxed_by": "our DFT code", "cell": {"a": 5.369, "c": 13.111}, "sites": [["La", "6a", 0, 0, 0.25], ["Al", "6b", 0, 0, 0], ["O", "18e", 0.47, 0, 0.25]], "starting_structure": "a measured one from the Crystallography Open Database"}, "defect_in_r²SCAN": {"supercell_vectors_Å": [[-5.369, 3.1, 8.74], [-5.369, -3.1, -8.74], [0.0, -6.199, 8.74]], "the_16_nearest_atoms_from_the_guest_by_charge_Å": {"+3": [["O", -1.25, 0.93, -1.09], ["O", 1.43, 0.6, -1.1], ["O", -1.43, -0.6, 1.1], ["O", 1.25, -0.92, 1.09], ["O", -0.19, -1.55, -1.09], ["O", 0.19, 1.55, 1.08], ["La", 0.0, 0.0, -3.4], ["La", 0.0, 0.0, 3.4], ["La", -0.01, -3.23, 1.13], ["La", -2.81, -1.6, -1.13], ["La", -2.79, 1.63, 1.13], ["La", 0.01, 3.23, -1.14], ["La", 2.8, -1.63, -1.13], ["La", 2.82, 1.6, 1.14], ["Al", -2.72, 1.57, -2.21], ["Al", 0.0, -3.14, -2.21]], "+2": [["O", -1.25, 0.93, -1.09], ["O", 1.24, -0.94, 1.09], ["O", 0.23, 1.62, 1.09], ["O", 1.48, 0.57, -1.16], ["O", -1.48, -0.58, 1.16], ["O", -0.23, -1.62, -1.09], ["La", -0.01, 0.01, 3.37], ["La", 0.01, -0.01, -3.37], ["La", 2.77, 1.59, 1.12], ["La", -2.78, -1.6, -1.12], ["La", -2.77, 1.61, 1.13], ["La", 0.02, 3.21, -1.12], ["La", 2.77, -1.61, -1.13], ["La", -0.02, -3.22, 1.12], ["Al", 2.71, -1.57, 2.21], ["Al", -2.71, 1.57, -2.21]], "+1": [["O", -1.48, -0.58, 1.17], ["O", 1.49, 0.58, -1.16], ["O", -1.29, 1.02, -1.1], ["O", 1.29, -1.01, 1.11], ["O", -0.26, -1.66, -1.13], ["O", 0.26, 1.66, 1.14], ["La", 0.01, -0.01, -3.32], ["La", -0.01, 0.02, 3.33], ["La", -2.74, -1.58, -1.11], ["La", 0.0, -3.17, 1.1], ["La", 2.75, 1.58, 1.12], ["La", 0.01, 3.18, -1.1], ["La", -2.74, 1.61, 1.11], ["La", 2.74, -1.61, -1.11], ["Al", -2.71, 1.57, -2.21], ["Al", -2.71, -1.56, 2.21]], "0": [["O", -1.3, 1.06, -1.14], ["O", 1.3, -1.06, 1.14], ["O", 1.55, 0.56, -1.2], ["O", -1.55, -0.56, 1.2], ["O", -0.29, -1.66, -1.14], ["O", 0.29, 1.66, 1.14], ["La", 0.0, 0.0, -3.29], ["La", 0.0, 0.0, 3.29], ["La", -2.73, -1.57, -1.1], ["La", 2.72, -1.58, -1.09], ["La", -2.72, 1.58, 1.09], ["La", 2.73, 1.56, 1.1], ["La", 0.0, -3.15, 1.1], ["La", 0.0, 3.15, -1.1], ["Al", -2.72, -1.56, 2.21], ["Al", 2.72, 1.56, -2.21]], "-1": [["O", 1.64, 0.58, -1.13], ["O", -1.64, -0.58, 1.13], ["O", -1.34, 1.13, -1.11], ["O", 1.34, -1.13, 1.11], ["O", -0.3, -1.72, -1.14], ["O", 0.3, 1.72, 1.14], ["La", -0.01, 0.01, 3.12], ["La", 0.01, -0.01, -3.12], ["La", 2.73, 1.57, 1.07], ["La", -2.73, -1.56, -1.07], ["La", 2.73, -1.59, -1.07], ["La", -2.73, 1.59, 1.07], ["La", -0.01, -3.16, 1.07], ["La", 0.01, 3.16, -1.08], ["Al", -2.73, -1.57, 2.2], ["Al", 2.73, 1.57, -2.2]]}}}, "notes": {"on all the methods": ["Charges from +3 to −3 were calculated, in a supercell of 80 atoms whose images lie 10.7 Å apart. There, at one mean-value k-point, away from Γ, VASP relaxed 68 defect structures with PBEsol, and then, with r²SCAN, the best at each charge that the defect held. A relaxation stops, often at its first step in the second functional, once it is predicted to gain under 4 meV more in the first or 8 meV in the second (16 after its first step), and that gain is counted. One that runs out of steps may have up to 50 meV left. The size correction (after Kumagai and Oba) uses a static permittivity of 26 to 29 by axis. Of the structures in PBEsol, 40 began from random distortions, at charges of +3, +2, +1, 0, −1 and −2. Where PBEsol left other forms near the best there, the lowest few were relaxed in r²SCAN too. Last, two in PBEsol began from the best structure of a nearby charge. That stage found no clearly lower state that is counted. Since the first supercell's size can decide between close structures, two more of them, at charges of +2 and 0, were relaxed in r²SCAN in a larger one too. No clearly lower state came of that.", "Only the nearest neighbours are listed, so longer bonds may be left out.", "Every value leaves out spin–orbit coupling, which in r²SCAN hardly changes the host's gap.", "The host was relaxed with its symmetry kept. On a coarser k-mesh that both codes took, VASP's gap with the supercell's PAW files differs from our DFT code's in HSE06 by +0.005 eV (+0.1%), and in DD-RSH-CAM by +0.012 eV (+0.2%).", "DD-RSH-CAM's share of exact exchange comes from the electronic permittivity in r²SCAN, and wasn't made self-consistent. Fitted to the screening in the random-phase approximation on r²SCAN's bands, its inverse range is 1.53 Å⁻¹.", "The search can still miss a lower structure. In 91 settled defects of a random sample, twelve further random starting structures at each charge that they held lowered the least energy at some Fermi level by over 0.1 eV in 11, in r²SCAN's first supercell. The median of those falls was 0.4 eV (17% of the gap), and the largest 1.9 eV. Counting unstable charges too, 27 of 424 states fell by over 0.1 eV. This record's values include no such further random structures.", "To scale any error here, 0.1 eV is 1.9% of this crystal's gap in HSE06. The tests and other runs of ours that the methods' notes cite mostly used earlier builds of the programs."], "on r²SCAN": ["Aligned by the mean electrostatic potential, HSE06's valence-band top lies 0.78 eV below r²SCAN's, and its conduction-band bottom 0.14 eV above r²SCAN's, whose gap is 4.39 eV with the supercell's settings. Unless it is said below, a deep level stays put while those edges move, so its depth changes by that edge's shift.", "With r²SCAN, VASP also relaxed the states that are stable or nearly so in a larger supercell, of 200 atoms whose images lie 14.2 Å apart, and corrected them likewise. That changed their energies by +0.07 eV at +3, +0.02 eV at +2, 0.00 eV at +1, −0.02 eV at 0, −0.05 eV at −1 and −0.15 eV at −2. The results include those changes, while the structures and the relaxation that follows a capture are the first cell's. Any other charge takes the change of the nearest one that was repeated. Counting from the valence-band top, the first cell alone gave (+3/+2) at 2.39 eV; (+2/+1) at 2.87 eV; (+1/0) at 3.40 eV; (0/−1) at 5.21 eV.", "At a charge of +3, it has 6 O at 1.90 Å, where Al had 6 O at 1.90 Å. At a charge of +2, with one unpaired electron and 76% of the atoms' spin on one Mo, it has 6 O at 1.90 to 1.97 Å, where Al had 6 O at 1.90 Å. At a charge of +1, with two unpaired electrons and 83% of the atoms' spin on one Mo, it has 6 O at 1.97 to 2.03 Å, where Al had 6 O at 1.90 Å. At a charge of 0, with three unpaired electrons and 83% of the atoms' spin on one Mo, it has 6 O at 2.03 Å, where Al had 6 O at 1.90 Å. At a charge of −1, with two unpaired electrons and 81% of the atoms' spin on one Mo, it has 6 O at 2.08 Å, where Al had 6 O at 1.90 Å.", "The atoms then move, by 1.6 amu^½ Å in mass-weighted distance, and give 0.94 eV to phonons, so the emission peaks at 1.90 eV. Of that relaxation, 0.39 eV is the correction for the cell's size, mostly for the ions' polarisation beyond it. The motion and its forces are only those within the cell. By the forces that set off that motion, the phonons' mean energy is 82 meV, and so the Huang–Rhys factor is 12. That makes the band 0.65 eV wide at half its height in the cold, and 0.68 eV at 300 K. The two states' parabolas cross 0.96 eV up, which is the classical barrier to capture without light. Any error in HSE06's gap passes into these energies. Stiff modes rule the phonons' mean energy, so the Huang–Rhys factor is a lower bound. This isn't the light of a transition within Mo's own d or f shells, which wasn't calculated. The hole is taken from its band's edge, though by this method it first traps itself in this crystal, by 0.36 eV, which would lower the zero-phonon line by as much. In our tests of an earlier version of this method in GaN, emission peaks were 0.15 to 0.9 eV too low, or 4 to 26% of its gap.", "Where Mo has a partly filled d or f shell, its levels are less sure, since r²SCAN misplaces such a shell. Much of the conduction-band bottom lies on La, whose 4f levels r²SCAN misplaces, so the defect's levels are less sure than usual.", "O₂ is taken as no richer than at 1000 K and 1 bar, and all else is at 0 K. With the Fermi level less than 2.43 eV above the valence-band top its energy is below zero, so it would form until it had pushed the Fermi level back.", "At a charge of −2 and −3, where it isn't stable, the last carriers may be the band's own, which only so small a cell holds near the defect. The level (0/−1) lies inside r²SCAN's own conduction band, and would leave the gap if it moved with that edge to HSE06's. HSE06 often makes so wide a gap too narrow, by a few tenths of an eV or, in the widest, by over 2 eV, so levels may lie further from one edge or both than is given, and one just inside the true gap may be missed. The edges' error also passes into the formation energies of charged states, and of those with a shallow or localised carrier.", "The chemical potentials rest on energies at 0 K in r²SCAN, by our DFT code, of the elements, the host and any competing phases, each relaxed within its symmetry and searched for lower magnetic states in small cells. Those phases were picked from lists of known and predicted crystals by earlier calculations and learned potentials' estimates, so one may have been missed. Unmeasured cells that seem to be only the host with a little of the guest weren't counted.", "The potentials depend on a compound of which our lists have no measured structure. If it isn't really so stable, the defect would usually cost less."], "on HSE06": ["Our DFT code then relaxed the perfect cell and seven of the defect's structures in HSE06, on the same lattice. The perfect cell's atoms moved by up to 0.03 Å, which gained 0.03 eV, and the defect's structures were given the same moves beforehand. The valence-band top and the gap of 5.48 eV are HSE06's by our DFT code for the crystal's own cell, whose atoms were relaxed likewise, but on a k-mesh and with its symmetry kept. That widened the gap by 0.16 eV.", "At each structure's end our DFT code searched for a lower electronic state, with the net spin free. The atoms were held in that search, so it can miss a state that is lower only once they have moved. For the states that count it found none more than 0.03 eV lower.", "With r²SCAN, VASP also relaxed the states that are stable or nearly so in a larger supercell, of 200 atoms whose images lie 14.2 Å apart, and corrected them likewise. That changed their energies by +0.07 eV at +3, +0.02 eV at +2, 0.00 eV at +1, −0.02 eV at 0, −0.05 eV at −1 and −0.15 eV at −2. HSE06 wasn't run in that cell, and its energies at those charges are given the same changes. Any other charge takes the change of the nearest one that was repeated.", "As the Fermi level rises through the gap, the defect's charge goes from +3 to +2, then +1, then 0, then −1. (+3/+2) lies 2.02 eV above the valence-band top and 3.45 eV below the conduction-band bottom. (+2/+1) lies 2.67 eV above the valence-band top and 2.81 eV below the conduction-band bottom. (+1/0) lies 3.31 eV above the valence-band top and 2.17 eV below the conduction-band bottom. (0/−1) lies 5.24 eV above the valence-band top and 0.24 eV below the conduction-band bottom.", "At a charge of +3, it has 6 O at 1.89 Å, where Al had 6 O at 1.91 Å. At a charge of +2, with one unpaired electron and 69% of the atoms' spin on one Mo, it has 6 O at 1.88 to 1.96 Å, where Al had 6 O at 1.91 Å. At a charge of +1, with two unpaired electrons and 72% of the atoms' spin on one Mo, it has 6 O at 1.96 to 2.02 Å, where Al had 6 O at 1.91 Å. At a charge of 0, with three unpaired electrons and 72% of the atoms' spin on one Mo, it has 6 O at 2.03 Å, where Al had 6 O at 1.91 Å. At a charge of −1, with two unpaired electrons and 72% of the atoms' spin on one Mo, it has 6 O at 2.08 Å, where Al had 6 O at 1.91 Å.", "The defect's own relaxation in HSE06 gained 0.05 eV at +3, 0.04 eV at +2, 0.04 eV at +1, 0.01 eV at 0, 0.02 eV at −1, 0.05 eV at −2 and 0.04 eV at −3.", "At a charge of +2 the defect can capture an electron from the conduction-band bottom, which frees 2.81 eV. The atoms then move, by 1.6 amu^½ Å in mass-weighted distance, and give 1.00 eV to phonons, so the emission peaks at 1.80 eV. Of that relaxation, 0.40 eV is the correction for the cell's size, mostly for the ions' polarisation beyond it. The motion and its forces are only those within the cell. By the forces that set off that motion, the phonons' mean energy is 90 meV, and so the Huang–Rhys factor is 11. That makes the band 0.71 eV wide at half its height in the cold, and 0.73 eV at 300 K. The two states' parabolas cross 0.81 eV up, which is the classical barrier to capture without light. Any error in HSE06's gap passes into these energies. Stiff modes rule the phonons' mean energy, so the Huang–Rhys factor is a lower bound. This isn't the light of a transition within Mo's own d or f shells, which wasn't calculated. This hybrid's light, as it's calculated here, wasn't checked against measurement.", "Where Mo has a partly filled d or f shell, its levels are less sure, since its starting structures and spins come from semilocal functionals, and a hybrid too can misplace such a shell. Much of the conduction-band bottom lies on La, whose 4f levels r²SCAN misplaces, so the defect's levels are less sure than usual.", "HSE06 often makes so wide a gap too narrow, by a few tenths of an eV or, in the widest, by over 2 eV, so levels may lie further from one edge or both than is given, and one just inside the true gap may be missed."], "on DD-RSH-CAM": ["Our DFT code then relaxed the perfect cell and seven of the defect's structures in DD-RSH-CAM, on the same lattice. The perfect cell's atoms moved by up to 0.02 Å, which gained 0.02 eV, and the defect's structures were given the same moves beforehand. The valence-band top and the gap of 6.42 eV are DD-RSH-CAM's by our DFT code for the crystal's own cell, whose atoms were relaxed likewise, but on a k-mesh and with its symmetry kept. That widened the gap by 0.10 eV. DD-RSH-CAM's share of exact exchange falls from 100% at short range to 23% at long range, which is the inverse of the crystal's electronic permittivity, and is half way between at 0.3 Å.", "At each structure's end our DFT code searched for a lower electronic state, with the net spin free. The atoms were held in that search, so it can miss a state that is lower only once they have moved. For the states that count it found none more than 0.03 eV lower.", "With r²SCAN, VASP also relaxed the states that are stable or nearly so in a larger supercell, of 200 atoms whose images lie 14.2 Å apart, and corrected them likewise. That changed their energies by +0.07 eV at +3, +0.02 eV at +2, 0.00 eV at +1, −0.02 eV at 0, −0.05 eV at −1 and −0.15 eV at −2. DD-RSH-CAM wasn't run in that cell, and its energies at those charges are given the same changes. Any other charge takes the change of the nearest one that was repeated.", "As the Fermi level rises through the gap, the defect's charge goes from +3 to +2, then +1, then 0, then −1. (+3/+2) lies 2.52 eV above the valence-band top and 3.90 eV below the conduction-band bottom. (+2/+1) lies 3.16 eV above the valence-band top and 3.26 eV below the conduction-band bottom. (+1/0) lies 3.83 eV above the valence-band top and 2.59 eV below the conduction-band bottom. (0/−1) lies 6.13 eV above the valence-band top and 0.29 eV below the conduction-band bottom.", "That puts (+3/+2) 2.97 eV, (+2/+1) 2.47 eV, (+1/0) 1.93 eV and (0/−1) 0.14 eV below HSE06's conduction-band bottom.", "At a charge of +3, it has 6 O at 1.88 Å, where Al had 6 O at 1.90 Å. At a charge of +2, with one unpaired electron and 70% of the atoms' spin on one Mo, it has 6 O at 1.87 to 1.95 Å, where Al had 6 O at 1.90 Å. At a charge of +1, with two unpaired electrons and 74% of the atoms' spin on one Mo, it has 6 O at 1.96 to 2.02 Å, where Al had 6 O at 1.90 Å. At a charge of 0, with three unpaired electrons and 74% of the atoms' spin on one Mo, it has 6 O at 2.04 Å, where Al had 6 O at 1.90 Å. At a charge of −1, with two unpaired electrons and 75% of the atoms' spin on one Mo, it has 6 O at 2.08 Å, where Al had 6 O at 1.90 Å.", "The defect's own relaxation in DD-RSH-CAM gained 0.11 eV at +3, 0.07 eV at +2, 0.05 eV at +1, 0.01 eV at 0, 0.03 eV at −1, 0.08 eV at −2 and 0.09 eV at −3.", "At a charge of +2 the defect can capture an electron from the conduction-band bottom, which frees 3.26 eV. The atoms then move, by 1.6 amu^½ Å in mass-weighted distance, and give 1.06 eV to phonons, so the emission peaks at 2.20 eV. Of that relaxation, 0.41 eV is the correction for the cell's size, mostly for the ions' polarisation beyond it. The motion and its forces are only those within the cell. By the forces that set off that motion, the phonons' mean energy is 93 meV, and so the Huang–Rhys factor is 11. That makes the band 0.74 eV wide at half its height in the cold, and 0.76 eV at 300 K. The two states' parabolas cross 1.1 eV up, which is the classical barrier to capture without light. Any error in DD-RSH-CAM's gap passes into these energies. Stiff modes rule the phonons' mean energy, so the Huang–Rhys factor is a lower bound. This isn't the light of a transition within Mo's own d or f shells, which wasn't calculated. This hybrid's light, as it's calculated here, wasn't checked against measurement.", "Where Mo has a partly filled d or f shell, its levels are less sure, since its starting structures and spins come from semilocal functionals, and a hybrid too can misplace such a shell. Much of the conduction-band bottom lies on La, whose 4f levels r²SCAN misplaces, so the defect's levels are less sure than usual.", "In our tests on oxides of Zn, Cd or main-group metals, DD-RSH-CAM's gap was usually wider than the measured one, in nine of them by 0.7 eV on average. So this gap may be too wide, and levels may lie nearer one edge or both than is given."]}, "run_times": ["HSE06 single point, with a search for lower states, in our DFT code, 2 runs (80 atoms): 240 to 2,194 s each on 8 vCPUs (AMD EPYC).", "HSE06 relaxation, with a search for lower states, in our DFT code, 8 runs (80 atoms): 300 to 2,463 s each on 8 vCPUs (AMD EPYC, Intel Xeon).", "HSE06 band edges of the host in our DFT code (10 atoms): 9 s on 16 vCPUs (AMD EPYC).", "HSE06 relaxation of the host's own cell in our DFT code (10 atoms): 35 s on 8 vCPUs (Intel Xeon).", "HSE06 band edges of the host in our DFT code (10 atoms): 36 s on 8 vCPUs (Intel Xeon).", "DD-RSH-CAM single point, with a search for lower states, in our DFT code, 2 runs (80 atoms): 349 to 2,582 s each on 8 vCPUs (AMD EPYC, Intel Xeon).", "DD-RSH-CAM relaxation, with a search for lower states, in our DFT code, 8 runs (80 atoms): 354 to 9,166 s each on 8 vCPUs (AMD EPYC, Intel Xeon).", "DD-RSH-CAM band edges of the host in our DFT code (10 atoms): 19 s on 16 vCPUs (AMD EPYC).", "DD-RSH-CAM relaxation of the host's own cell in our DFT code (10 atoms): 54 s on 8 vCPUs (Intel Xeon).", "DD-RSH-CAM band edges of the host in our DFT code (10 atoms): 38 s on 8 vCPUs (AMD EPYC).", "HSE06 single point of a reference in our DFT code, 2 runs (1 atoms): 11 to 21 s each on 8 vCPUs (AMD EPYC).", "r²SCAN single point, with a search for lower states, in our DFT code, 6 runs (80 atoms): 42 to 419 s each on 8 vCPUs (AMD EPYC, Intel Xeon).", "r²SCAN single point of a reference in our DFT code, 2 runs (1 atoms): 3 to 4 s each on 8 vCPUs (AMD EPYC).", "G₀W₀ of the host in our DFT code (10 atoms): 23 s on 16 vCPUs (Intel Xeon).", "G₀W₀ of a doped supercell in our DFT code (80 atoms): 55 s on 16 vCPUs (AMD EPYC)."]}